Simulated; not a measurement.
{"formula": "Y5AuSb2", "space_group": "Pnma", "property": "electric field gradients and quadrupole couplings", "method": {"name": "r²SCAN+rVV10", "program": "dft", "known_error": "These runs use the DFT code's usual PAW data, as the ground state did."}, "notes": ["The gradients are for atoms at rest. Vzz is the tensor's principal value of largest size. A coupling is the size of eQVzz/h, for the isotope's tabulated quadrupole moment Q (Stone, IAEA, INDC(NDS)-0833, 2021). A site's number counts its element's sites in the structure's order.", "Spin–orbit coupling is left out, which can move the gradients at and beside Au and Sb. In our tests it moved some heavy elements' by next to nothing, and Bi's in Bi₂Se₃ by over half.", "The gradients are those of the magnetic state, whose order, uneven filling of the orbitals or slight distortion can give a site a gradient or an asymmetry that the structure's symmetry forbids. Where it makes a site's atoms differ, the largest is given. An NQR line leaves out the hyperfine field of that order, which would split it."], "caution": "Some of these results are doubtful; see the notes after them.", "structure": {"cell": {"a": 12.16, "b": 8.992, "c": 8.029}, "sites": [["Y", "4c", 0.0014, 0.25, 0.0394], ["Y", "4c", 0.2167, 0.25, 0.3305], ["Y", "4c", 0.2986, 0.25, 0.8587], ["Y", "8d", 0.0702, 0.0487, 0.6851], ["Au", "4c", 0.4833, 0.25, 0.0866], ["Sb", "8d", 0.1738, 0.5076, 0.0628]], "relaxed_in": "r²SCAN+rVV10", "starting_structure": "a guess, made by putting other elements into another crystal's structure, and relaxing or resizing it with learned potentials"}, "values": {"sites": {"Y1": {"Vzz_1e21_V_per_m2": -3.96, "asymmetry": 0.87}, "Y2": {"Vzz_1e21_V_per_m2": -5.07, "asymmetry": 0.2}, "Y3": {"Vzz_1e21_V_per_m2": -6.52, "asymmetry": 0.41}, "Y4": {"Vzz_1e21_V_per_m2": -6.96, "asymmetry": 0.91}, "Au": {"Vzz_1e21_V_per_m2": 14.2, "asymmetry": 0.84, "Vzz_axis": "along b", "isotope": "197Au", "quadrupole_coupling_size_MHz": 188, "highest_NQR_line_MHz": 105}, "Sb": {"Vzz_1e21_V_per_m2": -5.04, "asymmetry": 0.91, "isotope": "121Sb", "quadrupole_coupling_size_MHz": 66.1, "highest_NQR_line_MHz": 17.8}}}, "ground_state": {"method": "r²SCAN+rVV10", "program": "dft", "energy_above_hull_meV_per_atom": 2, "magnetic_order": "ferromagnetic", "kind_of_order_is_decided_in_this_method": false}, "notes_on_the_results": {"notes": ["By Löwdin's projections in the DFT code, Au's d orbitals hold 9.47 electrons, and dxy + dx²−y² − (dxz + dyz)/2 − dz² is 0.00, with z along the axis of Vzz. These counts move charge from anions to cations, so they compare only between sites with like neighbours, and to about 0.03 electron. A positive imbalance makes Vzz more positive, but uneven p orbitals, which aren't counted, often outweigh it.", "The gradient at Au is less sure than the known error says. Those of linear gold(I) were 11 to 38% too small, and those of square-planar gold(III) up to 1.9 mm/s off, most of all where the measured one is near zero.", "At Y1, Y2, Y3, Y4 and Sb, a coarser mesh of k-points may change the gradient by up to a quarter, or by 0.04 × 10²¹ V/m² where it is small.", "Where the asymmetry is near 1, Vzz's sign and axis say little.", "The remaining notes are on the crystal's structure and ground state.", "The magnetic order is undecided, since the lowest states are too close to rank with confidence. DFT often gives a metal weak moments that the real one lacks, so this one's may not be real."]}, "run_times": {"this_property": ["r²SCAN+rVV10 single point with electric field gradients (32 atoms, 120 k-points, spin-polarised): 3.5 min on 16 vCPUs (Intel Xeon).", "r²SCAN+rVV10 single point with electric field gradients on a coarser k-mesh as a check (32 atoms, 72 k-points, spin-polarised): 3.1 min on 16 vCPUs (Intel Xeon).", "r²SCAN+rVV10 single point (32 atoms, 96 k-points, spin-polarised): 2.1 min on 16 vCPUs (AMD EPYC).", "Together these used 2.3 vCPU-hours."]}}